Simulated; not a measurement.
{"material": "amorphous SiO₂/largely crystalline HfO₂ with an oxide layer of 50% Mo and 50% Yb", "family": "dipole layers between amorphous silica and largely crystalline hafnia", "design": {"dopant": "Yb", "codopant": "Mo", "share": 50}, "added_cations_1e14_per_cm2": {"Mo": 3.63, "Yb": 3.63}, "method": "Learned potentials made this structure. NEP89 quenched the two films, and PET-MAD relaxed them, and then, with every mass set to 25 u, melted the middle of the stack at 5000 K, held it at 3200 K for 4.5 ps, cooled it to 1400 K in 9 ps and then to 100 K, and relaxed it. r²SCAN in VASP at 420 eV (PAW, Γ point, dipole correction) then relaxed it for up to 12 steps, towards 0.12 eV/Å. Atoms tagged 0 stayed where the potentials put them, and those tagged 2 moved as one body. A threshold shift is the vacuum step of a blank, which is the same stack with a layer of HfO₂, less this stack's. The learned potential is poor for open 4f shells, so it melted Lu in place of Yb, and only the DFT relaxation tells the two apart. There Yb is trivalent, with its 4f electrons held in the core, so their levels are left out of the gap. Our DFT code has no PAW file of Eu, Gd or Yb with 4f in the core, so VASP calculated these cells. The undoped ones are our DFT code's.", "check_against_measurements": "This method missed its check: for six elements, differences between mean shifts were 0.32 V off, where 0.25 was allowed and predicting no change gives 0.44. That supports a large change's direction, and not its size. The other quantities are unchecked. No measured shift was compared for Mo. No measured shift was compared for Yb.", "limits": "There is no silicon channel, gate metal or fixed charge, and the layer was put at the interface by hand. The potentials have no explicit long-range electrostatics. PET-MAD's energies favour large dipoles more than r²SCAN's do, so it probably exaggerates differences between layers. The slab's free faces can set its gap. The melt's height is fixed by an assumed volume for each oxide, which the added thickness mostly repeats.", "note": "This is one small glass. Its step scatters from glass to glass by 0.6 to 1.2 V, depending on the layer, so only the mean of many is a prediction. A state's shares are of its weight inside VASP's PAW spheres, and another division would give other shares.", "zero_of_the_shifts": "The blank only adds HfO₂ to HfO₂, which should shift nothing, yet its vacuum step lies 0.26 ± 0.05 V from that of the stack with no layer, for an unknown cause. So the zero of these shifts is unsure by about that much, and those from the blank were mostly more negative than the measured ones. This layer's mean shift is negative from the blank and positive from the stack with no layer, so the calculation doesn't show which way it moves a threshold.", "threshold_shift_of_all_cells_V": {"mean": -0.118, "standard_error": 0.078, "cells": 128, "mean_from_the_stack_with_no_layer": 0.147}, "r2SCAN": {"vacuum_step_hafnia_less_silica_eV": -1.222, "slab_gap_eV": 2.482, "highest_filled_state_shares": {"O": 0.94, "Si": 0.01, "Hf": 0.03, "Yb": 0.02, "Mo": 0.0}, "lowest_empty_state_shares": {"O": 0.25, "Si": 0.02, "Hf": 0.02, "Yb": 0.0, "Mo": 0.71}, "threshold_shift_V": 0.253, "largest_force_left_eV_per_angstrom": 0.793, "dopants": {"Mo": {"effective_coordination_number": 3.94, "oxygen_bond_angstrom": 1.785, "share_of_its_oxygens_on_Si": 0.18, "share_of_its_oxygens_on_Hf": 0.41}, "Yb": {"effective_coordination_number": 4.82, "oxygen_bond_angstrom": 2.183, "share_of_its_oxygens_on_Si": 0.5, "share_of_its_oxygens_on_Hf": 0.25}}, "Si_O_Si_bridges": 42, "oxygens_on_one_Si": 12, "O_O_bonds": 0}, "structure_from_the_learned_potentials": {"cell_angstrom": [10.5, 10.5, 30.0], "elements": "O O O Si O O Si O O Si Si Si O O Si Si O Si O Si O Si Si Si O O Si O Si O O O Si Si O O Si O O Si O O Si O O O O O O O O O O Si O Si Si O O Si O O O O O O O O Si O O O O Hf Hf O O O O O O O O Hf Hf O O Hf O O O Hf O O O O Hf Hf O O O O Hf O Hf O O O Hf O Hf Hf O O O O O Hf Hf Hf O O O Hf Hf O O Hf O Hf O O O Hf O Hf O O O O Hf O Hf O Yb O O O Yb O Mo O O O Mo O Mo O O O O O Yb Mo O Yb O O O O", "tags": "01101111001111000100001000001101110101111011110100001100111001111000101021211221222121121211111111222211122221221211122112212211122222112112221111111111111111111111111111", "positions_angstrom": [[9.99, 1.163, 5.317], [7.249, 0.647, 11.353], [0.744, 8.939, 17.29], [6.334, 0.602, 7.107], [0.063, 8.323, 9.226], [2.62, 2.433, 17.368], [9.936, 4.355, 10.513], [10.023, 8.046, 12.016], [8.33, 4.993, 7.81], [7.31, 4.896, 9.074], [0.062, 1.757, 9.212], [4.603, 8.587, 9.88], [8.648, 9.462, 10.446], [0.254, 2.948, 10.298], [10.016, 8.405, 7.698], [2.273, 7.023, 6.927], [2.165, 5.665, 6.029], [4.043, 2.311, 16.707], [5.89, 4.426, 8.393], [10.462, 2.546, 6.106], [2.137, 4.033, 8.098], [7.879, 7.685, 5.884], [3.266, 1.943, 12.55], [8.198, 4.75, 6.193], [9.816, 9.944, 7.197], [5.176, 10.099, 6.555], [4.969, 8.501, 6.777], [7.59, 0.715, 6.088], [3.936, 0.028, 14.48], [3.827, 3.408, 12.997], [8.616, 7.689, 7.321], [4.321, 0.843, 13.131], [1.307, 0.094, 13.141], [9.598, 8.137, 10.48], [2.608, 6.528, 8.452], [8.382, 4.124, 10.045], [9.007, 10.452, 5.872], [1.847, 1.649, 13.276], [2.767, 5.066, 10.546], [7.83, 0.309, 9.899], [3.142, 1.768, 10.958], [3.49, 7.952, 6.332], [3.23, 6.298, 11.475], [8.481, 7.04, 10.095], [9.08, 1.213, 9.47], [4.829, 9.185, 14.595], [8.546, 9.016, 5.12], [10.256, 10.494, 13.372], [6.987, 0.029, 8.472], [0.841, 7.789, 6.976], [8.214, 6.169, 5.35], [1.482, 3.083, 5.745], [3.557, 7.629, 10.647], [7.055, 7.134, 10.935], [6.249, 7.796, 6.039], [5.566, 3.624, 6.994], [1.917, 5.228, 9.164], [5.286, 2.06, 17.727], [1.324, 0.718, 9.367], [2.477, 4.132, 6.514], [10.492, 2.224, 7.689], [9.935, 4.909, 12.007], [6.019, 8.407, 10.704], [3.79, 10.01, 9.841], [2.328, 6.619, 12.74], [5.664, 2.043, 7.307], [4.088, 3.887, 6.366], [4.992, 8.235, 8.366], [2.517, 0.355, 10.402], [6.736, 4.058, 5.946], [0.344, 5.378, 9.553], [9.41, 3.754, 5.763], [3.303, 0.435, 22.866], [6.453, 9.193, 19.299], [1.89, 5.692, 23.351], [9.439, 4.647, 18.696], [2.376, 9.155, 21.153], [8.511, 2.193, 24.831], [8.513, 9.189, 24.832], [2.01, 5.726, 21.245], [0.775, 0.442, 23.066], [6.026, 3.943, 23.066], [0.454, 9.193, 24.878], [6.118, 5.888, 19.523], [9.807, 0.441, 24.458], [9.691, 4.993, 15.166], [7.658, 4.017, 16.608], [1.892, 9.192, 23.351], [1.701, 4.035, 19.314], [8.512, 5.693, 24.833], [9.843, 5.631, 20.999], [8.585, 3.962, 20.68], [5.216, 6.734, 15.002], [5.104, 0.064, 19.938], [7.496, 7.405, 19.183], [10.114, 7.55, 19.269], [3.345, 7.282, 20.72], [6.132, 1.992, 19.478], [8.555, 7.436, 22.874], [3.261, 9.19, 24.824], [8.555, 0.437, 22.875], [0.453, 2.193, 24.879], [0.849, 9.213, 19.504], [7.595, 6.832, 15.714], [0.647, 5.772, 19.477], [6.027, 0.444, 23.066], [3.302, 3.939, 22.868], [0.774, 3.942, 23.063], [4.555, 7.442, 24.453], [7.521, 0.478, 19.138], [7.143, 9.193, 23.359], [1.89, 2.193, 23.35], [5.035, 7.81, 19.833], [5.701, 2.192, 24.879], [2.061, 2.134, 21.25], [7.338, 5.787, 21.242], [9.827, 2.416, 20.382], [4.554, 0.441, 24.451], [9.807, 3.941, 24.457], [8.936, 0.568, 20.644], [6.569, 4.393, 13.84], [0.776, 7.441, 23.065], [6.028, 7.443, 23.068], [3.064, 3.899, 20.761], [4.555, 3.942, 24.452], [5.702, 5.692, 24.88], [6.046, 3.328, 11.298], [5.938, 4.982, 15.955], [6.908, 3.926, 19.444], [7.142, 2.193, 23.358], [3.26, 2.19, 24.821], [3.262, 5.693, 24.823], [0.455, 5.691, 24.878], [9.807, 7.441, 24.457], [2.232, 0.285, 19.166], [8.792, 7.495, 20.789], [3.304, 7.438, 22.866], [7.413, 2.133, 21.235], [7.411, 9.17, 21.127], [8.552, 3.94, 22.875], [7.142, 5.693, 23.36], [5.701, 9.194, 24.879], [3.352, 0.585, 20.733], [4.414, 5.424, 20.493], [0.972, 2.034, 18.642], [7.476, 9.286, 14.541], [2.099, 7.332, 19.183], [0.114, 7.56, 14.875], [9.409, 6.351, 13.318], [6.461, 5.841, 10.164], [6.492, 8.182, 15.506], [10.006, 9.277, 21.078], [4.019, 0.97, 15.735], [1.83, 10.081, 11.669], [5.406, 4.232, 12.541], [0.418, 5.896, 17.257], [0.908, 7.438, 16.424], [2.626, 7.22, 16.085], [10.214, 2.796, 16.864], [4.552, 3.617, 15.826], [5.543, 5.734, 17.659], [2.42, 9.794, 14.186], [3.401, 7.596, 14.215], [9.41, 4.326, 16.785], [4.709, 5.901, 12.174], [8.423, 9.818, 12.64], [7.499, 7.168, 12.495], [6.268, 8.882, 17.109], [4.444, 2.448, 20.478], [10.181, 0.269, 19.039]]}, "structure_after_r2SCAN": {"cell_angstrom": [10.5, 10.5, 30.0], "elements": "O O O Si O O Si O O Si Si Si O O Si Si O Si O Si O Si Si Si O O Si O Si O O O Si Si O O Si O O Si O O Si O O O O O O O O O O Si O Si Si O O Si O O O O O O O O Si O O O O Hf Hf O O O O O O O O Hf Hf O O Hf O O O Hf O O O O Hf Hf O O O O Hf O Hf O O O Hf O Hf Hf O O O O O Hf Hf Hf O O O Hf Hf O O Hf O Hf O O O Hf O Hf O O O O Hf O Hf O Yb O O O Yb O Mo O O O Mo O Mo O O O O O Yb Mo O Yb O O O O", "tags": "01101111001111000100001000001101110101111011110100001100111001111000101021211221222121121211111111222211122221221211122112212211122222112112221111111111111111111111111111", "positions_angstrom": [[9.99, 1.163, 5.317], [7.074, 0.664, 11.299], [-0.027, 9.22, 17.336], [6.334, 0.602, 7.107], [0.006, 8.371, 9.247], [1.771, 2.734, 17.4], [9.931, 4.36, 10.511], [9.953, 8.086, 12.054], [8.33, 4.993, 7.81], [7.31, 4.896, 9.074], [0.032, 1.762, 9.211], [4.554, 8.593, 9.876], [8.578, 9.514, 10.505], [0.24, 2.943, 10.306], [10.016, 8.405, 7.698], [2.273, 7.023, 6.927], [2.165, 5.665, 6.029], [3.208, 2.637, 16.751], [5.89, 4.426, 8.393], [10.462, 2.546, 6.106], [2.137, 4.033, 8.098], [7.879, 7.685, 5.884], [3.002, 2.071, 12.511], [8.198, 4.75, 6.193], [9.816, 9.944, 7.197], [5.176, 10.099, 6.555], [4.969, 8.501, 6.777], [7.59, 0.715, 6.088], [3.413, 0.272, 14.625], [3.574, 3.539, 12.896], [8.616, 7.689, 7.321], [3.972, 1.012, 13.295], [0.965, 0.271, 13.022], [9.547, 8.203, 10.516], [2.608, 6.528, 8.452], [8.375, 4.131, 10.049], [9.007, 10.452, 5.872], [1.503, 1.83, 13.097], [2.69, 5.132, 10.592], [7.785, 0.339, 9.898], [3.08, 1.776, 10.931], [3.49, 7.952, 6.332], [3.182, 6.366, 11.522], [8.445, 7.096, 10.119], [9.043, 1.238, 9.488], [4.247, 9.414, 14.843], [8.546, 9.016, 5.12], [9.906, 10.638, 13.199], [6.987, 0.029, 8.472], [0.841, 7.789, 6.976], [8.214, 6.169, 5.35], [1.482, 3.083, 5.745], [3.476, 7.671, 10.636], [7.001, 7.123, 10.924], [6.249, 7.796, 6.039], [5.566, 3.624, 6.994], [1.902, 5.236, 9.17], [4.44, 2.468, 17.799], [1.282, 0.71, 9.328], [2.477, 4.132, 6.514], [10.492, 2.224, 7.689], [9.934, 4.926, 12.002], [5.963, 8.404, 10.726], [3.726, 10.011, 9.844], [2.296, 6.685, 12.804], [5.664, 2.043, 7.307], [4.088, 3.887, 6.366], [4.992, 8.235, 8.366], [2.45, 0.361, 10.391], [6.736, 4.058, 5.946], [0.316, 5.367, 9.516], [9.41, 3.754, 5.763], [2.37, 0.774, 22.907], [5.536, 9.532, 19.362], [0.958, 6.031, 23.392], [8.559, 5.029, 18.732], [1.444, 9.483, 21.196], [7.579, 2.532, 24.871], [7.58, 9.528, 24.872], [1.079, 6.073, 21.29], [-0.157, 0.781, 23.106], [5.094, 4.282, 23.107], [-0.479, 9.532, 24.918], [5.193, 6.233, 19.609], [8.874, 0.78, 24.498], [8.924, 5.32, 15.217], [6.856, 4.246, 16.721], [0.959, 9.531, 23.392], [0.803, 4.366, 19.377], [7.58, 6.032, 24.874], [8.916, 5.966, 21.05], [7.668, 4.307, 20.743], [4.641, 6.978, 15.06], [4.196, 0.415, 20.001], [6.574, 7.736, 19.27], [9.219, 7.874, 19.34], [2.425, 7.622, 20.763], [5.223, 2.335, 19.561], [7.622, 7.775, 22.914], [2.329, 9.529, 24.865], [7.622, 0.776, 22.915], [-0.48, 2.532, 24.919], [-0.075, 9.556, 19.546], [6.862, 7.027, 16.22], [-0.253, 6.103, 19.55], [5.095, 0.783, 23.106], [2.369, 4.278, 22.908], [-0.159, 4.281, 23.104], [3.622, 7.781, 24.493], [6.609, 0.819, 19.217], [6.21, 9.532, 23.399], [0.957, 2.532, 23.391], [4.106, 8.152, 19.868], [4.768, 2.531, 24.92], [1.142, 2.472, 21.289], [6.418, 6.126, 21.307], [8.891, 2.765, 20.425], [3.622, 0.78, 24.492], [8.874, 4.28, 24.498], [8.021, 0.919, 20.686], [6.075, 4.541, 14.196], [-0.156, 7.78, 23.105], [5.095, 7.782, 23.108], [2.154, 4.24, 20.822], [3.622, 4.281, 24.492], [4.769, 6.031, 24.92], [6.226, 3.448, 11.652], [5.138, 5.218, 16.092], [6.006, 4.274, 19.536], [6.209, 2.532, 23.398], [2.327, 2.529, 24.862], [2.329, 6.032, 24.863], [-0.478, 6.03, 24.918], [8.874, 7.78, 24.497], [1.331, 0.606, 19.224], [7.875, 7.829, 20.842], [2.371, 7.777, 22.907], [6.494, 2.47, 21.298], [6.48, 9.504, 21.186], [7.619, 4.279, 22.915], [6.209, 6.032, 23.4], [4.769, 9.533, 24.919], [2.435, 0.925, 20.786], [3.484, 5.774, 20.573], [0.12, 2.371, 18.703], [6.983, 9.262, 14.564], [1.205, 7.649, 19.208], [-0.06, 7.668, 14.897], [9.326, 6.386, 13.271], [6.442, 5.869, 10.093], [5.915, 8.39, 15.686], [9.071, 9.622, 21.105], [3.275, 1.267, 15.83], [1.67, 10.158, 11.656], [5.224, 4.326, 12.688], [-0.291, 6.171, 17.329], [0.409, 7.688, 16.609], [2.165, 7.565, 16.441], [9.414, 3.144, 16.924], [3.709, 3.924, 15.837], [4.641, 5.97, 17.761], [1.931, 10.033, 14.216], [2.765, 7.868, 14.427], [8.584, 4.661, 16.845], [4.712, 5.97, 12.076], [8.086, 9.843, 12.654], [7.418, 7.103, 12.486], [5.634, 9.288, 17.194], [3.514, 2.786, 20.522], [9.284, 0.616, 19.084]]}, "run_times": ["melt and quench of 2 cells with the learned potential PET-MAD, 64 runs (170 atoms): 2,215 to 4,688 s each on 4 vCPUs (AMD EPYC, Intel Xeon).", "r²SCAN relaxation in VASP, 128 runs (170 atoms): 1,305 to 7,396 s each on 16 vCPUs (AMD EPYC, Intel Xeon).", "HSE06 single point in VASP, 4 runs (170 atoms): 1,923 to 3,424 s each on 16 vCPUs (AMD EPYC, Intel Xeon)."]}